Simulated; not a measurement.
{"formula": "TiAs2Te6", "space_group": "C2/m", "property": "band gap", "method": {"name": "HSE06, without phonons or spin–orbit coupling, but for the values that name the coupling", "program": "dft", "known_error": "In our tests HSE06 closed several narrow gaps, of up to 0.3 eV, and an optical one of 0.75 eV. A zero can also be false where the real crystal has a lower symmetry."}, "notes": ["The calculation keeps the crystal's symmetry, so it could miss a gap that needs orbitals or charges to order, or atoms to pair."], "values": {"band_gap_eV": 0.0, "band_gap_with_spin_orbit_eV": 0.0}, "structure": {"cell": {"a": 14.411, "b": 3.766, "c": 9.519, "beta": 101.78}, "sites": [["Ti", "2a", 0, 0, 0], ["As", "4i", 0.3297, 0, 0.6628], ["Te", "4i", 0.0157, 0, 0.2958], ["Te", "4i", 0.3168, 0, 0.3587], ["Te", "4i", 0.3579, 0, 0.9728]], "relaxed_in": "r²SCAN+rVV10", "starting_structure": "a calculated one from the Alexandria database"}, "ground_state": {"method": "r²SCAN+rVV10", "program": "dft", "energy_above_hull_meV_per_atom": 71, "band_gap_eV": 0.0, "band_gap_with_spin_orbit_eV": 0.0, "magnetic_order": "none"}, "notes_on_the_results": {"notes": ["When HSE06 is made self-consistent with spin–orbit coupling, there is still no gap."]}, "run_times": {"this_property": ["HSE06 single point with band energies (9 atoms, 60 k-points, bands at 8 k-points): 46 s on 16 vCPUs (Intel Xeon).", "HSE06 single point (9 atoms, 60 k-points): 17 s on 16 vCPUs (AMD EPYC).", "r²SCAN+SOC single point with band energies (9 atoms, 120 k-points, with a search for the band edges over many further k-points): 72 s on 16 vCPUs (Intel Xeon).", "HSE06+SOC single point with band energies (9 atoms, 60 k-points, bands at 5 k-points): 10 min on 32 vCPUs (Intel Xeon).", "r²SCAN single point (9 atoms, 48 k-points): 12 s on 4 vCPUs (Intel Xeon).", "r²SCAN single point (9 atoms, 432 k-points): 12 s on 16 vCPUs (AMD EPYC).", "r²SCAN single point with band energies (9 atoms, 180 k-points, bands at 277 k-points): 13 s on 16 vCPUs (AMD EPYC).", "Together these used 6.2 vCPU-hours."]}}